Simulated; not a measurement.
{"formula": "CsFeI3", "space_group": "C2/c", "property": "magnetic ordering temperature, exchange couplings and magnons", "method": {"name": "r²SCAN+U+rVV10 (U = 2.5 eV on Fe) fit to collinear orders' energies, with a classical Monte Carlo", "program": "The DFT code and UppASD 6.0.2", "known_error": "On oxides and fluorides with a U it was mostly too low, and came within a quarter of the measured ordering temperature for 7 of 9 in our first test but only 1 of 11 in a second, where it gave 0.1 to 2 times the measured one, and it was far too high for a ferromagnetic iodide."}, "notes": ["These values belong to the calculated collinear order, which may well not be the real one, and another order would have others.", "The couplings are from the energies of collinear orders, with the relaxed crystal held. 11 runs were made, in cells of up to 40 atoms. The k-meshes have 8 to 18 points.", "The Curie–Weiss temperature is much rougher than an ordering temperature, and can have the wrong sign where couplings compete.", "A coupling's neighbours are the number of such pairs that an atom of its first site has, on average.", "With the same couplings, quantum spins S would have mean-field and Curie–Weiss temperatures (S + 1)/S times as large as these classical ones.", "With a U the couplings and magnons may still be too strong. Classical spins order too low, which can hide that in the temperature.", "The values leave out spin–orbit coupling.", "The remaining notes are on the crystal's structure and ground state.", "In our tests on five chlorides and bromides, the gap in r²SCAN with a U was up to 1.5 eV too narrow.", "With spin–orbit coupling a gap in r²SCAN+U+rVV10 is usually too narrow, so it needn't be nearer the real one than the gap without.", "r²SCAN+U+rVV10 can choose the wrong magnetic order, or give one to a crystal that really has none.", "With a U, an order of the d orbitals can distort a crystal far more than it really does."], "caution": "Some of these results are doubtful; see the notes after them.", "values": {"neel_temperature_K": null, "mean_field_temperature_K": null, "curie_weiss_temperature_K": -51, "model_keeps_the_order": null, "magnon_bandwidth_meV": null, "mean_spins_with_what_they_induce_μB": {"Fe": 4.0}, "chief_couplings": [{"pair": "Fe–Fe", "distance_Å": 3.4, "neighbours": 2, "spins": "opposed", "J_meV": -5.07}, {"pair": "Fe–Fe", "distance_Å": 8.07, "neighbours": 2, "spins": "parallel", "J_meV": -0.76}, {"pair": "Fe–Fe", "distance_Å": 8.11, "neighbours": 2, "spins": "opposed", "J_meV": -0.75}]}, "structure": {"cell": {"a": 8.067, "b": 14.073, "c": 6.804, "beta": 90.55}, "sites": [["Cs", "4e", 0, 0.3313, 0.25], ["Fe", "4a", 0, 0, 0], ["I", "4e", 0, 0.8356, 0.25], ["I", "8f", 0.246, 0.0809, 0.2618]], "relaxed_in": "r²SCAN+U+rVV10 (U = 2.5 eV on Fe)", "starting_structure": "a calculated one from the Materials Cloud three-dimensional crystals database, as copied in the data set Massive Atomic Diversity"}, "ground_state": {"method": "r²SCAN+U+rVV10", "program": "dft", "energy_above_hull_meV_per_atom": 0, "magnetic_order": "antiferromagnetic"}, "notes_on_the_results": {"notes": ["They are fitted to E = −Σ J e·e over pairs of unit vectors, so a positive J favours parallel spins. There are 4 couplings, out to 8.1 Å, which take in those of longer bonds. Of the couplings, 1 is too small to tell from none, and taken as none. The fit misses the energies by 0.50 meV per spin, where those energies span 13 meV per spin. So large a misfit could hide weak couplings that matter, so the results are rough.", "All of one atom's couplings add up to: Fe +10.1 meV. In such a sum each counts as positive where it favours this order. In the model, parallel spins lie 12 meV per spin above this order, with the structure held.", "Cooled in UppASD, the model ends in a spiral or canted state, 0.86 meV per spin below this order. That gain is 14.6% of the cooled state's energy. In that state the Fe–Fe pairs at 8.07 Å that are parallel in this order have a mean cosine of −0.87, and the Fe–Fe pairs at 8.11 Å that are opposed in this order have a mean cosine of −0.26. The gain is under twice what the fit misses its own energies by, so it doesn't show which state is really lower.", "In a classical Monte Carlo (UppASD) the cooled state orders at 16 K, against 46 K in mean field. Since that state isn't the collinear order that was calculated, neither of its temperatures is given as a value.", "The remaining notes are on the crystal's structure and ground state.", "The crystal's relaxation began in space group P6_3/mmc with 10 atoms in the primitive cell, and didn't keep that symmetry.", "The ground state's band edges weren't searched for again with spin–orbit coupling, so its gap with that may be too wide."]}, "run_times": {"this_property": ["r²SCAN+U+rVV10 single point, 11 runs (spin-polarised): from 17 s (20 atoms, 18 k-points) to 90 s (40 atoms, 9 k-points) on 16 vCPUs (AMD EPYC), summing to 9.5 min.", "UppASD, classical Heisenberg Monte Carlo temperature scan with the model's ground state (4 spins and 12 couplings per cell, supercells of some thousands of spins): 30 s on 16 vCPUs (Intel Xeon).", "Together these used 2.7 vCPU-hours."]}}